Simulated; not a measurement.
{"title": "First ligand exchange, on hydroxylated α-Al₂O₃(0001), with 5.1 terminal OH and 5.1 bridging OH per nm²: HfCl₄ binds at O–H and loses Cl as HCl", "sort": "first ligand exchange", "process": "Steps of this sort occur in a precursor's half-cycle of atomic layer deposition. These molecules and this surface are one of many combinations that were calculated for comparison, and need not be a working process.", "equation": "O–H* + HfCl₄ → O–HfCl₃* + HCl", "notation": "A star marks what is bound to the surface.", "surface": "hydroxylated α-Al₂O₃(0001), with 5.1 terminal OH and 5.1 bridging OH per nm²", "molecules": ["HfCl₄, hafnium tetrachloride", "HCl, hydrogen chloride"], "series": [{"series": "on several surfaces: HfCl₄ binds at X–H and loses Cl as HCl", "what_changes": "the surface", "here": "hydroxylated α-Al₂O₃(0001), with 5.1 terminal OH and 5.1 bridging OH per nm²"}, {"series": "on hydroxylated α-Al₂O₃(0001), with 5.1 terminal OH and 5.1 bridging OH per nm²: MCl₄ binds at O–H and loses Cl as HCl", "what_changes": "the central atom M", "here": "Hf"}, {"series": "on hydroxylated α-Al₂O₃(0001), with 5.1 terminal OH and 5.1 bridging OH per nm²: HfL₄ binds at O–H and loses L as HL", "what_changes": "the ligand L", "here": "Cl"}], "method": {"slab": "The slab was cut from the bulk crystal, with 4 Al–O₃–Al layers, of which the lowest is held. Water was split on it, at places that were sought with the learned potential PET-MAD and ranked in r²SCAN+rVV10. Its back has the same ending, which is held too. The cell has r²SCAN+rVV10's own lattice constants. For this record DFT relaxed all but the 56 held atoms of the slab's 182 (Al₅₆H₂₈O₉₈), in a periodic cell of 12.58 by 12.58 Å at 120° (1.37 nm²) that is 27.5 Å high. Any DFT that went into making the slab beforehand, as for its lattice constants, was done in our DFT code, another plane-wave PAW code.", "dft": "Plane-wave PAW DFT in VASP 6.6.1, with a cutoff of 500 eV, the Γ point alone, Gaussian smearing of 0.01 eV and a dipole correction. Each gas is one molecule in a box, at the same cutoff. The PAW datasets are VASP's Al, Cl_h, H_GW, Hf_sv_GW and O_GW_new, whose projectors are applied in real space on slabs. Structures were converged on r²SCAN+rVV10's own forces, to 0.03 eV/Å unless a doubt says otherwise, by our optimiser, in which a learned potential only chooses the next point. Each energy is then a single point from a fresh start, with its total moment held at a whole number. Where a closed shell on a slab had orbitals that polarise easily, or a narrow gap, a start with opposed moments was tried too, and a triplet if that won, if the gap was narrow or, in r²SCAN+rVV10, if one atom had filled and empty levels close together. A molecule with a small gap was tried at other total moments. Other methods began from r²SCAN+rVV10's moments, and on a slab kept an open shell's total. The lowest state is given, and that search can miss a lower one. The values in HSE06-D3(BJ), rev-vdW-DF2 and RPBE are such single points on r²SCAN+rVV10's structures, and not those methods' own minima or saddles. RPBE has no dispersion term, so can put a state that dispersion binds, as it does a large adsorbed molecule, far too high. Short launches in RPBE start each run, seed its spins, and print the charges of r²SCAN+rVV10's orbitals, which they then hold still. Their energies and forces, of which VASP can warn, aren't used.", "search": "Paths were searched with the potential PET-MAD (PET-MAD-S 1.6, learned from r²SCAN without spin), with D3(BJ) added. From 26 choices of reacting atoms it relaxed 217 poses with the bonds half made, tried to climb from 38 of them to saddles, and drove the bonds from 20 other starts, and found 8 paths, repeats included. The choices were of these sorts: at an OH bonded to one Al, with that group's own hydrogen; at an OH bonded to three Al, with that group's own hydrogen; at an OH bonded to three Al, with the proton of a neighbour, an OH bonded to one Al; at an OH bonded to one Al, with the proton of a neighbour, an OH bonded to three Al; at an O atom bonded to three Al, with the proton of a neighbour, an OH bonded to three Al; at an OH bonded to three Al, with that group's own hydrogen, from a start that also touches an O atom bonded to three Al; at an OH bonded to one Al, with that group's own hydrogen, from a start that also touches an O atom bonded to three Al; at an OH bonded to three Al, with that group's own hydrogen, from a start that also touches an OH bonded to one Al. A second learned potential made 156 further searches for saddles and relaxed 200 poses of the adsorbed gas. The path that is given began as the second potential's proposal. 3 of the lowest paths were then tried in DFT. The record gives one that runs downhill from the gas if there is one, and otherwise the lowest, preferring those without side reactions. Each saddle has a negative curvature in DFT, and was followed down on both sides. A lower path, or another reaction altogether, may exist. Any barrier between the gas and the path's start wasn't searched for in DFT.", "zero_point_terms": "They are harmonic, from the vibrations of 13 atoms at and around the reacting bonds, with all the others held. Each is for r²SCAN+rVV10's own states, and needn't suit a method whose value is between others. DFT's are from central differences of 0.03 Å, which soften the turning of an X–H, so that a free H₂'s or HF's reads up to about 200i cm⁻¹. "}, "known_errors": ["This sort of step missed our check against measurements. Against 4 measured apparent activation energies, of silanes with silica's OH and of water with Al–CH₃, with zero-point terms added, r²SCAN+rVV10 was off by 0.27 eV on average (31% of their mean size), and too low in 2. On the same structures the error was 0.26 eV (30%) in HSE06-D3(BJ), 0.28 eV (33%) in rev-vdW-DF2, 0.48 eV (56%) in RPBE. Of 5 differences over 0.3 eV between those cases, r²SCAN+rVV10 had the right sign in 3, and was off by 0.45 eV (55%) on average. One reference was measured in supercritical CO₂, and one is our slope through two measured rates. No barrier of a metal precursor, or on a nitride, was checked. As a rough test of energies, one molecule's ligand exchanges in r²SCAN+rVV10 released this share of a whole cycle's measured heat, which includes the film's condensation: 72% for Al₂O₃. These checks, and any counts of repeated searches, are from calculations in our DFT code, another code. On our DFT code's structures for 81 cases, VASP's barriers and energies differed from that code's by a mean 0.016 eV in r²SCAN+rVV10 (1.4% of their mean size), by 0.009 eV or less in HSE06-D3(BJ) and RPBE (under 1%), and by 0.031 eV in rev-vdW-DF2 (3%). In the 38 quickest of 64 cases that were repeated whole, r²SCAN+rVV10's values differed by a median 0.013 eV (1%). But three of those searches ended with another path or site, and had values up to fourfold, or 1.5 eV, apart.", "In 97 random steps of this kind, searched with one potential, a second search with twice the tries found a path more than 0.1 eV lower, or one with no barrier, in 16, where barriers averaged 0.9 eV. Three slower ones hadn't ended, and neither search can find a mechanism that wasn't among its routes.", "In our DFT code, a finer k-mesh moved barriers and reaction energies by under 0.01 eV on average (under 1%), and by 0.17 eV at most.", "Energies are electronic ones, extrapolated to no smearing, with no zero-point, thermal or entropy terms and no spin–orbit coupling. They hold for this slab and coverage, and the slab's size wasn't varied for this case."], "doubts": ["Some of these results are doubtful; see the notes after them."], "reacting_bonds": {"site_and_mechanism": "at an OH bonded to three Al, with that group's own hydrogen, from a start that also touches an O atom bonded to three Al", "bonds_to_form": ["H168–Cl184", "Hf183–O154"], "bonds_to_break": ["O154–H168"], "pairs_that_the_search_drew_together": ["Hf183–O141"], "bonds_free_to_break_or_stay": ["Hf183–Cl184"]}, "outcome": "One saddle was found on the path. The path's largest rise is from the adsorbed complex to the products apart.", "values": [{"quantity": "barrier", "definition": "The energy of the saddle less that of the adsorbed complex. The path itself starts 0.49 eV above the latter, and no barrier between those two was calculated.", "eV": {"r²SCAN+rVV10": 1.48, "HSE06-D3(BJ)": 1.54, "rev-vdW-DF2": 1.45, "RPBE": 2.34}}, {"quantity": "saddle's energy from the gas", "definition": "The energy of the saddle less that of the reactants apart. It's negative where the saddle lies below the gas's level.", "eV": {"r²SCAN+rVV10": -0.62, "HSE06-D3(BJ)": -0.59, "rev-vdW-DF2": -0.38, "RPBE": 2.09}}, {"quantity": "reverse barrier", "definition": "The energy of the saddle less that of the path's end.", "eV": {"r²SCAN+rVV10": 0.21, "HSE06-D3(BJ)": 0.23, "rev-vdW-DF2": 0.17, "RPBE": 0.08}}, {"quantity": "largest rise", "definition": "Each method's own largest rise from one state to a later one, between the reactants and the products, among the states that it calculated. In r²SCAN+rVV10 it's from the adsorbed complex to the products apart.", "eV": {"r²SCAN+rVV10": 1.55, "HSE06-D3(BJ)": 1.54, "rev-vdW-DF2": 1.45, "RPBE": 2.34}}, {"quantity": "adsorption energy", "definition": "The energy of the adsorbed complex less that of the reactants apart. It's negative where the gas binds. The value includes a change of the surface's own, in which O150–H165 parted. Places near the reacting sites were searched, and DFT also began from the lowest pose of a separate search over the whole face.", "eV": {"r²SCAN+rVV10": -2.11, "HSE06-D3(BJ)": -2.13, "rev-vdW-DF2": -1.83, "RPBE": -0.25}}, {"quantity": "reaction energy", "definition": "The energy of the products apart less that of the reactants apart. It's negative where the step releases energy. The surface after was relaxed from this path's end, and may not be in its lowest form.", "eV": {"r²SCAN+rVV10": -0.56, "HSE06-D3(BJ)": -0.61, "rev-vdW-DF2": -0.39, "RPBE": 1.34}}, {"quantity": "reaction energy to the lowest product found", "definition": "The same equation's energy, to the lowest product found, which DFT relaxed from a like state that this or another case had reached on the same face. This case's series take this value. Its route or site, before it relaxed: with a proton also moved between the face's own O atoms, which the equation doesn't show. In it O141 is bonded to Al155, Al131 and Al121; O154 is bonded to H167, Al161, Al131 and Al122; Hf183 is bonded to O174, O171, O147, O149, O134, Cl187, Cl185 and Cl186.", "eV": {"r²SCAN+rVV10": -1.48, "HSE06-D3(BJ)": -1.52, "rev-vdW-DF2": -1.24, "RPBE": 0.72}, "agreement": "The slab's 3 methods with dispersion agree on the sign, and span 0.28 eV, or 19% of r²SCAN+rVV10's value. RPBE, without dispersion, has the opposite sign to r²SCAN+rVV10."}, {"quantity": "reaction energy before anything leaves", "definition": "The energy of the path's end less that of the reactants apart.", "eV": {"r²SCAN+rVV10": -0.83, "HSE06-D3(BJ)": -0.82, "rev-vdW-DF2": -0.55, "RPBE": 2.01}}, {"quantity": "desorption energy of what leaves", "definition": "The energy of the products apart less that of the path's end. It includes the surface's relaxation afterwards, and no barrier to it was searched for.", "eV": {"r²SCAN+rVV10": 0.28, "HSE06-D3(BJ)": 0.21, "rev-vdW-DF2": 0.17, "RPBE": -0.66}}], "rate_constants": {"about": "log₁₀ of rates in s⁻¹ over one saddle at one site, by harmonic transition-state theory. Each takes its method's energies, and r²SCAN+rVV10's quantum vibrations of the atoms that the zero-point terms cover, with those under 50 cm⁻¹ raised to that. The spread is that of the methods with dispersion. It isn't the whole error, since tunnelling, other paths, anharmonic motion and the other atoms' entropy are left out. None is given where a barrier is too low for the theory, or from a molecule that the method binds by under 3kT. They haven't been checked against measurements, and aren't rates of growth or etching.", "tables": [{"of": "From the adsorbed complex over the saddle. The molecule can desorb instead, so this doesn't rank gases by how readily they react. ", "rates": [{"spread_in_decades": 1.4}, {"celsius": 200, "log10_per_second": {"r²SCAN+rVV10": -2.2, "HSE06-D3(BJ)": -2.9, "rev-vdW-DF2": -1.8, "RPBE": -11.3}, "spread_in_decades": 1.1}, {"celsius": 300, "log10_per_second": {"r²SCAN+rVV10": 0.3, "HSE06-D3(BJ)": -0.3, "rev-vdW-DF2": 0.6, "RPBE": -7.2}, "spread_in_decades": 0.9}, {"celsius": 400, "log10_per_second": {"r²SCAN+rVV10": 2.0, "HSE06-D3(BJ)": 1.6, "rev-vdW-DF2": 2.3, "RPBE": -4.4}, "spread_in_decades": 0.7}]}, {"of": "Backwards from the path's end over the saddle. The molecule can desorb instead, so this doesn't rank gases by how readily they react.", "rates": [{"log10_per_second": {"r²SCAN+rVV10": 10.3, "HSE06-D3(BJ)": 10.0, "rev-vdW-DF2": 10.8, "RPBE": null}, "spread_in_decades": 0.8}, {"celsius": 200, "log10_per_second": {"r²SCAN+rVV10": 10.8, "HSE06-D3(BJ)": 10.6, "rev-vdW-DF2": 11.2, "RPBE": null}, "spread_in_decades": 0.6}, {"celsius": 300, "log10_per_second": {"r²SCAN+rVV10": 11.2, "HSE06-D3(BJ)": 11.0, "rev-vdW-DF2": null, "RPBE": null}}, {"celsius": 400, "log10_per_second": {"r²SCAN+rVV10": 11.4, "HSE06-D3(BJ)": null, "rev-vdW-DF2": null, "RPBE": null}}]}]}, "notes": ["HSE06-D3(BJ)'s exact exchange is on VASP's coarser grid (PRECFOCK = Fast). "], "states": {"about": "All of these are r²SCAN+rVV10's, unless a key names another method. An atom's number is its place in the cell, and a bonded neighbour is any atom within about 1.3 times the sum of the covalent radii, which at a saddle can be a mere contact. Energies count from the surface before the step, with any arriving gas far away. An imaginary wavenumber is from DFT's curvature along a direction that the optimiser's model gave, so its size is roughly a lower limit. Stiff vibrations are the harmonic ones above 1300 cm⁻¹, of the atoms around the reacting bonds alone. A slab's gap and edges are those of the whole thin slab at its k-points, surface states and underside included, so they aren't the material's own. Where a molecule has no bound empty level, its LUMO is a state of its box. The dipole is the whole cell's, and is positive where its positive end is on top. Bader's charges are from VASP's smooth valence density, in basins that critic2 found, and in tests lay up to 0.23 e from those of our DFT code (about 6% of Si's, and 10% of H's). ", "in_order": [{"state": "the surface before the step", "is": "a minimum", "lengths_Å": {"O154–H168": 0.97}, "stiff_vibrations_per_cm": [3626], "bonded_neighbours_Å": {"O141": "Al155 1.74, Al131 1.78, Al121 1.88", "O154": "H168 0.97, Al161 1.85, Al131 1.92, Al122 2.10", "H168": "O154 0.97"}, "bader_charges_e": {"O141": -1.65, "O154": -1.53, "H168": 0.66}, "gap_eV": {"r²SCAN+rVV10": 5.72, "HSE06-D3(BJ)": 6.73}, "band_edges_from_the_vacuum_eV": {"r²SCAN+rVV10": {"highest_filled": -7.48, "lowest_empty": -1.76}, "HSE06-D3(BJ)": {"highest_filled": -8.36, "lowest_empty": -1.63}}, "dipole_e_Å": -0.02}, {"state": "the arriving gas", "is": "a molecule of HfCl₄", "lengths_Å": {"Hf183–Cl184": 2.3}, "bonded_neighbours_Å": {"Hf183": "Cl187 2.30, Cl186 2.30, Cl185 2.30, Cl184 2.30", "Cl184": "Hf183 2.30"}, "bader_charges_e": {"Hf183": 2.32, "Cl184": -0.58}, "homo_lumo_gap_eV": {"r²SCAN+rVV10": 5.87, "HSE06-D3(BJ)": 6.8}}, {"state": "the adsorbed complex", "is": "a minimum off the path, the lowest that was found with the gas whole, which may lie at another site", "energy_eV": -2.11, "lengths_Å": {"Hf183–Cl184": 2.45, "Hf183–O170": 2.28, "Hf183–O175": 2.28}, "stiff_vibrations_per_cm": [3617], "bonded_neighbours_Å": {"O170": "H177 0.97, Al155 1.77, Hf183 2.28", "O175": "H176 0.97, Al159 1.78, Hf183 2.28", "Hf183": "O170 2.28, O175 2.28, Cl186 2.36, Cl185 2.37, Cl187 2.41, Cl184 2.45", "Cl184": "Hf183 2.45"}, "bader_charges_e": {"O170": -1.44, "O175": -1.47, "Hf183": 2.49, "Cl184": -0.68, "sum over the atoms from the gas": -0.08}, "gap_eV": {"r²SCAN+rVV10": 4.3, "HSE06-D3(BJ)": 5.56}, "dipole_e_Å": -0.09, "other_bonds_since_the_reactants": "H165–O172, O170–Hf183 and O175–Hf183 formed, and O150–H165 parted"}, {"state": "the path's start", "is": "a minimum", "energy_eV": -1.62, "lengths_Å": {"H168–Cl184": 2.26, "Hf183–O154": 3.64, "O154–H168": 0.98, "Hf183–O141": 3.24, "Hf183–Cl184": 2.58}, "other_bonds_since_the_reactants": "H165–O173, O170–Hf183 and O175–Hf183 formed, and O150–H165 parted"}, {"state": "the saddle", "is": "a saddle", "energy_eV": -0.62, "lengths_Å": {"H168–Cl184": 1.41, "Hf183–O154": 2.34, "O154–H168": 1.46, "Hf183–O141": 2.42, "Hf183–Cl184": 3.45}, "angles_deg": {"O154–H168–Cl184": 152, "Hf183–Cl184–H168": 50, "H168–O154–Hf183": 89, "Cl184–Hf183–O154": 54}, "imaginary_wavenumber_per_cm": 270, "stiff_vibrations_per_cm": [1434], "bonded_neighbours_Å": {"O141": "Al155 1.76, Al131 1.82, Al121 2.08, Hf183 2.42", "O154": "Al161 1.89, Al131 2.00, Hf183 2.34", "H168": "Cl184 1.41", "Hf183": "O170 2.17, O175 2.18, O154 2.34, O141 2.42, O140 2.68, Cl187 2.36, Cl186 2.50, Cl185 2.64", "Cl184": "H168 1.41"}, "bader_charges_e": {"O141": -1.61, "O154": -1.52, "H168": 0.46, "Hf183": 2.55, "Cl184": -0.54}, "gap_eV": {"r²SCAN+rVV10": 4.34, "HSE06-D3(BJ)": 5.36}, "dipole_e_Å": -0.22, "other_bonds_since_the_reactants": "O140–Hf183, Al161–Cl186, H165–O173, O170–Hf183 and O175–Hf183 formed, and Al122–O154 and O150–H165 parted"}, {"state": "the path's end", "is": "a minimum", "energy_eV": -0.83, "lengths_Å": {"H168–Cl184": 1.4, "Hf183–O154": 2.21, "O154–H168": 2.52, "Hf183–O141": 2.4, "Hf183–Cl184": 3.61}, "stiff_vibrations_per_cm": [1542], "bonded_neighbours_Å": {"O141": "Al155 1.77, Al131 1.83, Al121 2.04, Hf183 2.40", "O154": "Al161 1.88, Al131 1.89, Hf183 2.21", "H168": "Cl184 1.40", "Hf183": "O170 2.17, O175 2.20, O154 2.21, O141 2.40, O140 2.66, Cl187 2.39, Cl186 2.50, Cl185 2.68", "Cl184": "H168 1.40, Al161 2.81"}, "bader_charges_e": {"O141": -1.61, "O154": -1.55, "H168": 0.46, "Hf183": 2.56, "Cl184": -0.54}, "gap_eV": {"r²SCAN+rVV10": 4.47, "HSE06-D3(BJ)": 5.5}, "dipole_e_Å": -0.25, "other_bonds_since_the_reactants": "O140–Hf183, Al161–Cl184, Al161–Cl186, H165–O173, O170–Hf183 and O175–Hf183 formed, and Al122–O154 and O150–H165 parted"}, {"state": "the surface after the step", "is": "a minimum", "lengths_Å": {"Hf183–O154": 2.13, "Hf183–O141": 2.43}, "bonded_neighbours_Å": {"O141": "Al155 1.77, Al131 1.81, Al121 2.06, Hf183 2.43", "O154": "Al161 1.82, Al131 2.00, Hf183 2.13", "Hf183": "O154 2.13, O175 2.20, O170 2.21, O141 2.43, O140 2.64, Cl187 2.38, Cl186 2.60, Cl185 2.65"}, "bader_charges_e": {"O141": -1.62, "O154": -1.53, "Hf183": 2.55}, "gap_eV": {"r²SCAN+rVV10": 4.77, "HSE06-D3(BJ)": 5.81}, "band_edges_from_the_vacuum_eV": {"r²SCAN+rVV10": {"highest_filled": -7.41, "lowest_empty": -2.64}, "HSE06-D3(BJ)": {"highest_filled": -8.07, "lowest_empty": -2.26}}, "dipole_e_Å": -0.22, "other_bonds_since_the_reactants": "O140–Hf183, H165–O173, O170–Hf183 and O175–Hf183 formed, and Al122–O154 and O150–H165 parted"}, {"state": "the leaving gas", "is": "a molecule of HCl", "lengths_Å": {"H168–Cl184": 1.28}, "stiff_vibrations_per_cm": [2975], "bonded_neighbours_Å": {"H168": "Cl184 1.28", "Cl184": "H168 1.28"}, "bader_charges_e": {"H168": 0.3, "Cl184": -0.3}, "homo_lumo_gap_eV": {"r²SCAN+rVV10": 7.79, "HSE06-D3(BJ)": 8.3}}]}, "structures": {"about": "Positions in Å of the reacting groups and the atoms that hold them, with the vacuum along +z. The slab is periodic in its plane, so two bonded atoms may be printed a cell apart. The minima and saddles are r²SCAN+rVV10's.", "the path's start": "Al121 -1.82 2.05 14.22; Al122 -2.73 6.78 14.20; Al131 -0.83 4.63 14.56; O140 0.71 4.18 15.38; O141 -1.92 3.54 15.48; O154 -1.07 6.25 15.65; Al155 -3.41 4.18 16.06; Al161 0.33 7.45 16.12; H168 -1.71 6.28 16.39; O170 -3.03 4.30 17.81; O175 0.58 2.68 17.75; Hf183 -0.96 4.04 18.54; Cl184 -1.61 6.54 18.63; Cl185 -1.92 1.73 18.50; Cl186 1.25 5.24 18.39; Cl187 -0.95 3.94 20.83", "the saddle": "Al121 -1.81 2.04 14.24; Al122 -2.82 6.80 14.16; Al131 -0.83 4.70 14.61; O140 0.70 4.13 15.45; O141 -1.89 3.60 15.60; O154 -0.96 6.01 16.12; Al155 -3.46 4.27 16.04; Al161 0.35 7.36 16.27; H168 -1.76 6.76 17.08; O170 -2.96 4.52 17.71; O175 0.81 2.79 17.66; Hf183 -0.80 4.25 17.66; Cl184 -1.93 7.44 18.31; Cl185 -1.73 1.82 18.13; Cl186 1.26 5.57 18.19; Cl187 -1.11 4.44 20.00", "the path's end": "Al121 -1.81 2.06 14.24; Al122 -2.80 6.77 14.18; Al131 -0.81 4.70 14.59; O140 0.72 4.11 15.41; O141 -1.90 3.60 15.56; O154 -0.94 5.94 16.01; Al155 -3.46 4.27 16.03; Al161 0.30 7.32 16.29; H168 -2.32 7.89 16.83; O170 -2.98 4.63 17.66; O175 0.77 2.86 17.66; Hf183 -0.83 4.37 17.56; Cl184 -1.78 7.81 18.11; Cl185 -1.79 1.94 18.15; Cl186 1.25 5.64 18.14; Cl187 -1.18 4.71 19.90"}, "notes_on_the_results": {"doubts": ["The path's start lies 0.49 eV above the adsorbed complex. No path up to it was converged, so a higher saddle may lie there. Or a much easier way may start from that complex.", "By the adsorbed complex, O150–H165 parted too. The equation doesn't show that, and the energies include it.", "This path's product lies 0.9 eV above the lowest that was found in r²SCAN+rVV10, so the rise to it is this path's alone, and the step's may be far lower."]}, "run_times": ["search for the step's paths with the learned potential PET-MAD and D3(BJ) (187 atoms): 14,142 s on 16 vCPUs (AMD EPYC).", "first guesses at the step's saddles with the learned potential PET-MAD and D3(BJ) (187 atoms): 648 s on 16 vCPUs (AMD EPYC).", "searches for saddles and their ends with a learned potential, and not DFT, 3 runs (187 atoms): 40 to 318 s each on one shared H100.", "turning groups about their bonds, with no energies: 3 s on 4 vCPUs (AMD EPYC).", "relaxations with a learned potential, and not DFT, 2 runs (185 to 187 atoms): 37 to 48 s each on one shared H100.", "checks of the proposed structures with the learned potential PET-MAD and D3(BJ), 2 runs (187 atoms): 79 to 621 s each on 8 vCPUs (AMD EPYC).", "r²SCAN+rVV10 relaxation in VASP, with the learned potential PET-MAD choosing the steps, 13 runs (182 to 187 atoms): 354 to 1,611 s each on 32 vCPUs (AMD EPYC, Intel Xeon).", "r²SCAN+rVV10 single point in VASP, after a rough start in RPBE, 16 runs (182 to 187 atoms): 337 to 1,185 s each on 32 vCPUs (AMD EPYC, Intel Xeon).", "r²SCAN+rVV10 relaxation of a molecule in VASP, with the learned potential PET-MAD choosing the steps, 2 runs (2 to 5 atoms): 92 to 147 s each on 8 vCPUs (AMD EPYC).", "r²SCAN+rVV10 single point of a molecule in VASP, after a rough start in RPBE, 2 runs (2 to 5 atoms): 126 to 165 s each on 8 vCPUs (AMD EPYC).", "r²SCAN+rVV10 search for saddles and their ends in VASP, with the learned potential PET-MAD choosing the steps (187 atoms): 7,037 s on 32 vCPUs (Intel Xeon).", "search for the lowest product with the learned potential PET-MAD and D3(BJ) (187 atoms): 1,062 s on 16 vCPUs (AMD EPYC).", "relaxations with the learned potential PET-MAD and D3(BJ) (185 atoms): 194 s on 16 vCPUs (Intel Xeon).", "rev-vdW-DF2 single point in VASP, after a rough start in RPBE, 6 runs (182 to 187 atoms): 296 to 758 s each on 16 vCPUs (AMD EPYC, Intel Xeon).", "RPBE single point in VASP, after a rough start in RPBE, 6 runs (182 to 187 atoms): 305 to 621 s each on 16 vCPUs (AMD EPYC).", "HSE06-D3(BJ) single point in VASP, after a rough start in RPBE, 6 runs (182 to 187 atoms): 818 to 2,368 s each on 32 vCPUs (AMD EPYC, Intel Xeon).", "rev-vdW-DF2 single point of a molecule in VASP, after a rough start in RPBE, 2 runs (2 to 5 atoms): 45 to 198 s each on 8 vCPUs (AMD EPYC).", "RPBE single point of a molecule in VASP, after a rough start in RPBE, 2 runs (2 to 5 atoms): 22 to 29 s each on 8 vCPUs (AMD EPYC, Intel Xeon).", "HSE06-D3(BJ) single point of a molecule in VASP, after a rough start in RPBE, 2 runs (2 to 5 atoms): 28 to 45 s each on 8 vCPUs (AMD EPYC, Intel Xeon).", "r²SCAN+rVV10 force constants by finite differences in VASP, 5 runs (182 to 187 atoms): 7,104 to 16,377 s each on 32 vCPUs (AMD EPYC, Intel Xeon).", "r²SCAN+rVV10 force constants by finite differences in VASP, 2 runs (2 to 5 atoms): 319 to 1,186 s each on 8 vCPUs (AMD EPYC, Intel Xeon)."]}